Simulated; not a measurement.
{"reaction": "[WO(OH)(H₂O)₄]²⁺ + H⁺ + e⁻ ⇌ [W(OH)₂(H₂O)₄]²⁺", "what": "Reduction of W(V) with only water's ligands, at a net charge of +2, to W(IV), with a proton for each electron", "about": "An equilibrium in water at 25 °C and infinite dilution, of the sort that decides what wet etches, cleans and polishes dissolve and keep in solution. A complex here has one central atom, and is given in its lowest form found, with whatever number of bound waters that has. Ions and ligands are crossed to fill series, so many of these species would really precipitate, polymerise or react further, or form too slowly to be seen, and none of that is considered.", "series": ["Reduction of M(V) with only water's ligands, at a net charge of +2, to M(IV), with a proton for each electron", "Reduction of W(V) with only water's ligands, at a net charge of q, to W(IV), with a proton for each electron"], "method": {"solvent": "There are two models of the water, both inside a continuum. The fuller one gives each solute 12 explicit outer waters, beyond any that are bound to its centre. The other has no outer waters. The continuum has no hydrogen bonds, and hydrates small or highly charged ions too weakly, so without outer waters a reaction that neutralises charge is often too favourable by many powers of ten.", "structures": "The learned potential OrbMol-v2, with a cheap continuum and corrections from DFT, searched the number of bound waters, the donors, the protons' places, the shape and the conformation. The lowest forms were then relaxed in B3LYP-D4 by PySCF, in C-PCM water with SMD's radii, with def2-SVP on H to F, def2-TZVP on heavier atoms (less the main groups' f functions), and diffuse functions on N, chalcogens and halogens. They were ranked by their free energy in ωB97M-V, the main method, less 8 kJ/mol for each bound water, which is our estimate of its gain from outer waters. The lowest was given outer waters, as were any close second and any likely form with one or two more bound waters, which may last only among outer ones. The lowest of those was then taken, by that method and the potential's vibrations, or by DFT's own where those were in doubt. It's used in every method. The model with no outer waters uses the form from which that cluster was begun, which needn't be its own lowest. Except under its clusters, a species is described below as it is with no outer waters.", "outer_waters": "The learned potential searched about 250 arrangements of the outer waters on that form, and B3LYP-D4 relaxed the whole of the likeliest cluster in which the solute keeps its protons and ligands. Its vibrations are from one-sided differences of DFT's forces, less the potential's estimate of their anharmonic error. A solute X has the chemical potential of X(H₂O)₁₂, less that of (H₂O)₁₂ at a twelfth of the liquid's concentration. One minimum so stands for the liquid's many arrangements. Bound waters may come off as it relaxes, which leaves more than 12 outer ones, and those further ones are subtracted at water's own chemical potential. The solute's conformation isn't searched again among the waters, so it may keep an inner hydrogen bond that they would really open. A free ligand, or an ion with only water's ligands, usually has the mean of two or three independent searches. Any CCSD(T) value with outer waters is ωB97M-V's, plus what CCSD(T) changes in the reaction without them, in which each proton is for this counted as H₃O⁺ less H₂O. There is none if a species has another form among the waters.", "free_energies": "All methods share the terms for nuclear motion: a rigid rotor with B3LYP-D4's unscaled harmonic vibrations, from differences of its forces, with Grimme's free-rotor entropy for modes under about 100 cm⁻¹. Small imaginary wavenumbers, which waters' nearly free turns often give, count as real. The terms include the spin's multiplicity and the symmetry number, which for a complex and its clusters is that of its donors on the nearest ideal polyhedron, halved if it's chiral and its ligand isn't. A linear complex has the whole molecule's, if that is larger. Other forms, conformers and orbital degeneracy aren't counted. Solutes are at 1 mol/L, and water is the pure liquid.", "stand_ins": "So it searched again, with a closed-shell element standing in for the centre, for the outer waters of [WO(OH)(H₂O)₄]²⁺, and for the outer waters of [W(OH)₂(H₂O)₄]²⁺. DFT relaxed both results with the real element, and the second was taken if it was clearly lower or a new form.", "energies": "Final energies are single points by PySCF, in the def2-TZVPD basis with density fitting, in SMD's continuum of water at 25 °C, with SMD18's radii for Br and I and at least 2 Å for each metal. Elements past Kr have def2's scalar-relativistic core potentials, and there is no other relativity, no spin–orbit coupling and no counterpoise correction. The second continuum is C-PCM, with 1.2 times the van der Waals radii (1.32 Å for H, and at least 2.4 Å for metals) and no surface tensions. The values in a vacuum are on the same structures. There most ions with two or more negative charges don't bind their last electrons, which only the basis holds in. Open shells are unrestricted. Several fillings of the centre's open shell were tried where its levels lie close.", "water": "With outer waters, a water molecule's chemical potential is the step from (H₂O)₁₂ to (H₂O)₁₃, by the means of about 16 searches of each. Without them, it's that of one molecule in the continuum, at 55.34 mol/L.", "electrons": "The electron is at the standard hydrogen electrode, with H₂ gas at 1 bar calculated in the same method.", "properties": "Charges, spins and Wiberg's bond orders are of ωB97M-V's orbitals in SMD, in intrinsic atomic orbitals that are built on the free atoms' Hartree–Fock orbitals. The frontier levels are that calculation's too, where the lowest empty one is often a diffuse state, and the dipole is about the centre of mass.", "tests": "Of 464 species that were searched again with twice the starts, 13 came out over 14 kJ/mol lower with outer waters, which is 2.5 powers of ten in a constant, and 13 as much higher. The largest fall was 25 kJ/mol. Of 925 searches of outer waters on ions that had several, 1 ended over 25 kJ/mol above their middle one, or the lower of two. Such a stray is left out, but wouldn't be noticed in a complex with a ligand, which nearly always has only one. In 189 reactions with no outer waters, ωB97M-V/def2-QZVPPD was 2.9 kJ/mol from the main method on average (4.2% of their free energies' mean size). In 189 reactions with no outer waters, ωB97M-V by Psi4 was 0.9 kJ/mol from the main method on average (1.3% of their free energies' mean size).", "runs": "The runs below include those on rival forms, whose warnings needn't apply to the forms that are used."}, "results": [{"model": "with 12 outer waters", "equation": "[WO(OH)(H₂O)₄]²⁺ + H⁺ + e⁻ ⇌ [W(OH)₂(H₂O)₄]²⁺", "known_error": "Against 76 potentials that were measured, or follow from measured constants, ωB97M-V's values with 12 outer waters were 0.20 V off on average (34% of their mean size), with a mean error of +0.12. The other methods' average misses were: PBE0-D3(BJ) 0.19, r²SCAN-D4 0.31, CCSD(T) 0.08 (on 12). Between like-charged cases that differ only in the ion or the ligand, the 104 changes were off by 35% of their measured mean size, and 96% of the 83 of 0.2 V or more had the right sign. Within one oxidation state, the 46 changes were off by 14% of their measured mean size, and 100% of the 35 of 0.2 V or more had the right sign. The check of ωB97M-V, whose marks were 0.3 V, 50% and 85%, was passed. For the 7 with this case's charges, the mean error was +0.11, with a standard deviation of 0.21. For the 47 with only water's ligands, the mean error was +0.14, with a standard deviation of 0.27. Too few have this ion to give an error for those.", "scatter": "Independent searches of one solute's outer waters scatter by about 6 kJ/mol, which here is a standard deviation of about 0.05 in the value.", "standard potential against the hydrogen electrode, in V": {"ωB97M-V": -0.53, "PBE0-D3(BJ)": -0.59, "r²SCAN-D4": -0.84}, "agreement": "The 3 methods agree in sign, and span 0.31, or 58% of ωB97M-V's value. They share the structures and the model of the water, whose errors aren't in that spread."}, {"model": "with no outer waters", "equation": "[WO(OH)(H₂O)₄]²⁺ + H⁺ + e⁻ ⇌ [W(OH)₂(H₂O)₄]²⁺", "known_error": "Against 76 potentials that were measured, or follow from measured constants, ωB97M-V's values with no outer waters were 0.47 V off on average (83% of their mean size), with a mean error of +0.43. The other methods' average misses were: PBE0-D3(BJ) 0.36, r²SCAN-D4 0.27, LC-ωPBE-D3(BJ) 0.44, CCSD(T) 0.29 (on 12). Between like-charged cases that differ only in the ion or the ligand, the 104 changes were off by 29% of their measured mean size, and 99% of the 83 of 0.2 V or more had the right sign. Within one oxidation state, the 46 changes were off by 18% of their measured mean size, and 100% of the 35 of 0.2 V or more had the right sign. The check of ωB97M-V, whose marks were 0.3 V, 50% and 85%, was missed. For the 7 with this case's charges, the mean error was +0.40, with a standard deviation of 0.06. For the 47 with only water's ligands, the mean error was +0.43, with a standard deviation of 0.37. Too few have this ion to give an error for those.", "standard potential against the hydrogen electrode, in V": {"ωB97M-V": -0.4, "PBE0-D3(BJ)": -0.44, "r²SCAN-D4": -0.66, "LC-ωPBE-D3(BJ)": -0.33}, "agreement": "The 4 methods agree in sign, and span 0.33, or 82% of ωB97M-V's value. They share the structures and the model of the water, whose errors aren't in that spread.", "in_another_continuum": {"ωB97M-V in C-PCM": -0.28}}], "change_per_unit_of_pH_V": -0.059, "free_energy's_parts_kJ_per_mol, with H₂ as the reductant": {"ωB97M-V energy in a vacuum": -19.1, "ωB97M-V SMD solvation": 27.5, "B3LYP-D4 nuclear motion, with spin and symmetry": 30.0, "total with no outer waters": 38.4, "ωB97M-V change to the model with outer waters": 12.6, "total with 12 outer waters": 51.0}, "species": [{"species": "[WO(OH)(H₂O)₄]²⁺", "spin": "doublet", "spins_tried": ["doublet"], "ωB97M-V_⟨S²⟩": 0.755, "coordination_number": 6, "shape": "distorted octahedral", "opposite_each_other": ["H₂O and H₂O", "H₂O and O", "H₂O and OH"], "bonds_to_the_centre": [{"donor": "O", "B3LYP-D4_lengths_Å": [1.702], "ωB97M-V_bond_orders": [1.92]}, {"donor": "OH", "B3LYP-D4_lengths_Å": [1.911], "ωB97M-V_bond_orders": [0.88]}, {"donor": "H₂O", "B3LYP-D4_lengths_Å": [2.075, 2.089, 2.2, 2.259], "ωB97M-V_bond_orders": [0.45, 0.44, 0.33, 0.26]}], "ωB97M-V_charges_e": {"W": 1.97, "H₂O, on average": 0.25, "O": -0.57, "OH": -0.38}, "ωB97M-V_spin_on_the_centre": 0.99, "most_positive_proton": {"on": "O", "ωB97M-V_charge_e": 0.468, "B3LYP-D4_bond_length_Å": 0.975}, "ωB97M-V_levels_eV": {"highest filled": -9.305, "lowest empty": -0.506}, "ωB97M-V_dipole_D": 14.55, "ωB97M-V_SMD_solvation_energy_kJ_per_mol": -1062.0, "B3LYP-D4_zero_point_energy_kJ_per_mol": 303.7, "symmetry_number": 1, "searched": {"relaxations by the learned potential": 264, "constitutions ranked by DFT": 10, "forms that DFT began to relax": 6}, "B3LYP-D4_harmonic_wavenumbers_cm⁻¹": "58i 78 93 120 135 160 173 187 206 216 220 236 259 261 290 305 314 371 396 434 464 487 632 646 696 701 753 894 997 1575 1577 1579 1594 3685 3688 3716 3722 3737 3762 3771 3789 3797", "B3LYP-D4_atoms_Å": "W 0.000 0.000 0.000; O -1.097 -1.510 0.939; O -2.083 0.664 -0.568; O -0.585 1.383 1.608; O 0.542 1.618 -1.180; O 1.471 -0.247 0.820; O 0.055 -1.125 -1.543; H -1.755 -1.303 1.628; H -1.388 -2.303 0.452; H -2.814 0.596 0.071; H -2.202 1.506 -1.042; H 0.139 1.758 2.140; H -1.206 2.109 1.419; H 0.328 2.540 -0.946; H 0.720 1.555 -2.136; H 0.472 -0.825 -2.369", "its_clusters_with_outer_waters": [{"hydrogen_bonds_given_to_the_outer_waters": 8, "hydrogen_bonds_taken_from_them": 1, "ωB97M-V_charge_on_them_e": 0.79, "B3LYP-D4_bonds_to_the_centre_Å": {"O": [1.714], "OH": [1.936], "H₂O": [2.045, 2.065, 2.136, 2.303]}, "ωB97M-V_chemical_potential_less_that_with_no_outer_waters_kJ_per_mol": -77.5}, {"hydrogen_bonds_given_to_the_outer_waters": 8, "hydrogen_bonds_taken_from_them": 2, "ωB97M-V_charge_on_them_e": 0.76, "B3LYP-D4_bonds_to_the_centre_Å": {"O": [1.718], "OH": [1.933], "H₂O": [2.048, 2.067, 2.157, 2.257]}, "ωB97M-V_chemical_potential_less_that_with_no_outer_waters_kJ_per_mol": -74.5}, {"hydrogen_bonds_given_to_the_outer_waters": 9, "hydrogen_bonds_taken_from_them": 2, "ωB97M-V_charge_on_them_e": 0.79, "B3LYP-D4_bonds_to_the_centre_Å": {"O": [1.714], "OH": [1.946], "H₂O": [2.075, 2.076, 2.1, 2.293]}, "ωB97M-V_chemical_potential_less_that_with_no_outer_waters_kJ_per_mol": -81.9}], "the_first_cluster's_B3LYP-D4_atoms_Å": "W 0.000 0.000 0.000; O -1.784 -0.941 0.336; O -1.373 1.245 -1.366; O -0.558 1.587 1.316; O 1.410 1.292 -0.780; O 0.972 -0.786 1.173; O 0.201 -1.144 -1.549; H -2.377 -0.779 1.150; H -2.292 -1.409 -0.416; H -2.305 1.443 -1.095; H -1.034 2.050 -1.846; H -0.031 2.425 1.184; H -1.516 1.830 1.492; H 1.440 2.212 -0.356; H 1.544 1.362 -1.783; H 0.815 -0.890 -2.257; O -3.208 -0.495 2.432; H -3.319 0.484 2.365; H -4.103 -0.865 2.384; O -3.090 2.140 1.788; H -3.337 2.962 2.238; H -3.530 2.148 0.903; O -3.970 0.955 -5.048; H -4.804 1.094 -4.573; H -3.690 1.847 -5.309; O 1.620 1.568 -3.350; H 2.496 1.750 -3.723; H 1.229 0.814 -3.877; O 1.140 3.476 0.584; H 0.819 4.246 0.045; H 1.863 3.798 1.179; O 0.440 -0.459 -4.635; H -0.507 -0.456 -4.343; H 0.416 -0.375 -5.600; O 0.227 5.365 -1.116; H -0.593 5.799 -0.835; H -0.051 4.698 -1.789; O -3.964 1.775 -0.752; H -4.362 2.477 -1.291; H -4.549 1.007 -0.855; O -0.416 3.294 -2.808; H 0.374 2.804 -3.146; H -0.963 3.482 -3.586; O 3.146 4.234 2.268; H 3.824 4.791 1.852; H 2.836 4.754 3.026; O -2.078 -0.374 -3.547; H -2.755 0.118 -4.070; H -1.810 0.236 -2.823; O -3.000 -2.086 -1.628; H -2.759 -1.524 -2.410; H -3.967 -2.041 -1.563"}, {"species": "[W(OH)₂(H₂O)₄]²⁺", "spin": "triplet", "spins_tried": ["triplet", "singlet"], "ωB97M-V_⟨S²⟩": 2.007, "coordination_number": 6, "shape": "octahedral", "opposite_each_other": ["H₂O and H₂O", "H₂O and OH", "H₂O and OH"], "bonds_to_the_centre": [{"donor": "OH", "B3LYP-D4_lengths_Å": [1.906, 1.91], "ωB97M-V_bond_orders": [0.95, 0.93]}, {"donor": "H₂O", "B3LYP-D4_lengths_Å": [2.14, 2.142, 2.145, 2.227], "ωB97M-V_bond_orders": [0.4, 0.37, 0.39, 0.3]}], "ωB97M-V_charges_e": {"W": 1.81, "H₂O, on average": 0.23, "OH, on average": -0.37}, "ωB97M-V_spin_on_the_centre": 1.89, "most_positive_proton": {"on": "O", "ωB97M-V_charge_e": 0.458, "B3LYP-D4_bond_length_Å": 0.974}, "ωB97M-V_levels_eV": {"highest filled": -8.588, "lowest empty": 0.162}, "ωB97M-V_dipole_D": 14.24, "ωB97M-V_SMD_solvation_energy_kJ_per_mol": -1034.5, "B3LYP-D4_zero_point_energy_kJ_per_mol": 331.8, "symmetry_number": 2, "searched": {"relaxations by the learned potential": 660, "constitutions ranked by DFT": 32, "forms that DFT began to relax": 20}, "other_forms": [{"form": "[WO(H₂O)₅]²⁺", "spin": "singlet", "shape": "octahedral", "donors": {"H₂O": 5, "O": 1}, "free_energy_above_it_with_no_outer_waters_kJ_per_mol": {"ωB97M-V": -9.2, "PBE0-D3(BJ)": 5.8, "r²SCAN-D4": 18.7, "LC-ωPBE-D3(BJ)": 10.1}}], "B3LYP-D4_harmonic_wavenumbers_cm⁻¹": "81 100 109 122 126 136 147 152 178 190 202 220 235 285 351 382 398 411 415 432 438 451 471 627 646 682 685 708 736 808 818 1571 1582 1584 1588 3703 3704 3707 3721 3722 3726 3775 3775 3780 3797", "B3LYP-D4_atoms_Å": "W 0.000 0.000 0.000; O 2.134 -0.634 -0.067; O 1.029 1.731 0.732; O -0.343 -1.743 -0.701; O 0.203 0.733 -2.005; O -1.719 0.819 0.093; O -0.196 -0.737 2.000; H 2.762 -0.238 0.562; H 2.291 -1.594 -0.049; H 1.638 2.243 0.169; H 1.352 1.785 1.649; H -0.503 -2.465 -0.068; H -0.141 1.624 -2.201; H 1.085 0.677 -2.414; H -2.237 0.739 0.914; H -0.658 -0.172 2.646; H 0.607 -1.072 2.439", "forms_compared_with_outer_waters": {"about": "Each is from its own search, and as DFT left it. Their free energies are by ωB97M-V and the learned potential's vibrations, and are unsure by about 10 kJ/mol. ", "forms": [{"form": "[W(OH)₂(H₂O)₄]²⁺", "spin": "triplet", "shape": "octahedral", "donors": {"H₂O": 4, "OH": 2}, "free_energy_kJ_per_mol": 0}, {"form": "[WO(H₂O)₅]²⁺", "spin": "singlet", "shape": "octahedral", "donors": {"H₂O": 5, "O": 1}, "free_energy_kJ_per_mol": 5}]}, "its_clusters_with_outer_waters": [{"hydrogen_bonds_given_to_the_outer_waters": 9, "hydrogen_bonds_taken_from_them": 2, "ωB97M-V_charge_on_them_e": 0.73, "B3LYP-D4_bonds_to_the_centre_Å": {"OH": [1.912, 1.945], "H₂O": [2.11, 2.123, 2.131, 2.225]}, "ωB97M-V_chemical_potential_less_that_with_no_outer_waters_kJ_per_mol": -68.1}, {"hydrogen_bonds_given_to_the_outer_waters": 10, "hydrogen_bonds_taken_from_them": 1, "ωB97M-V_charge_on_them_e": 0.79, "B3LYP-D4_bonds_to_the_centre_Å": {"OH": [1.915, 1.931], "H₂O": [2.129, 2.144, 2.166, 2.174]}, "ωB97M-V_chemical_potential_less_that_with_no_outer_waters_kJ_per_mol": -62.6}], "the_first_cluster's_B3LYP-D4_atoms_Å": "W 0.000 0.000 0.000; O 2.172 -0.483 -0.012; O 0.868 1.770 0.754; O -0.312 -1.758 -0.773; O 0.028 0.788 -1.979; O -1.763 0.727 0.142; O -0.099 -0.955 1.894; H 2.608 -0.366 0.875; H 2.389 -1.428 -0.272; H 1.442 2.359 0.167; H 1.217 1.831 1.688; H -0.432 -2.502 -0.159; H -0.027 1.786 -2.093; H 0.730 0.461 -2.610; H -2.177 0.748 1.043; H -0.175 -0.446 2.750; H 0.502 -1.748 2.008; O 1.968 -0.075 -3.602; H 1.979 0.294 -4.498; H 2.730 0.332 -3.122; O 0.015 3.411 -2.190; H 0.105 3.726 -3.102; H 0.905 3.529 -1.777; O -0.393 0.551 4.048; H -0.337 0.146 4.927; H 0.421 1.102 3.938; O 2.347 3.241 -0.819; H 2.960 2.576 -1.213; H 2.904 3.931 -0.382; O 3.663 1.032 -1.791; H 4.617 0.876 -1.723; H 3.243 0.464 -1.102; O 3.390 -0.284 2.397; H 4.355 -0.207 2.337; H 3.229 -1.113 2.877; O -2.799 0.907 2.682; H -3.190 1.781 2.832; H -1.995 0.885 3.247; O 2.691 -3.009 -0.597; H 3.624 -3.237 -0.726; H 2.263 -3.034 -1.496; O 1.401 -3.139 1.927; H 2.089 -3.219 2.605; H 1.880 -3.172 1.070; O 1.228 -2.682 -2.843; H 0.549 -2.370 -2.198; H 1.570 -1.846 -3.225; O 1.850 1.804 3.215; H 2.310 2.590 3.547; H 2.535 1.108 3.071; O 3.810 5.208 0.405; H 4.767 5.128 0.269; H 3.702 5.201 1.370"}], "run_times": ["a search by a learned potential (OrbMol-v2, with a cheap continuum), with single points by B3LYP-D4 in C-PCM water in PySCF, 4 runs (3 to 20 atoms): 18 to 222 s each on 8 vCPUs (AMD EPYC, Intel Xeon).", "relaxation of the likeliest forms by B3LYP-D4 in C-PCM water, in PySCF, 5 runs (17 to 20 atoms): 143 to 661 s each on 8 vCPUs (AMD EPYC).", "a search by a learned potential (OrbMol-v2, with a cheap continuum), with single points and forces by B3LYP-D4 in C-PCM water in PySCF, 4 runs (19 to 20 atoms): 222 to 421 s each on 8 vCPUs (AMD EPYC).", "relaxation of the likeliest forms by B3LYP-D4 in C-PCM water, in PySCF (3 atoms): 17 s on 4 vCPUs (AMD EPYC).", "vibrations by B3LYP-D4 in C-PCM water, in PySCF, 2 runs (2 to 3 atoms): 5 to 7 s each on 4 vCPUs (AMD EPYC).", "def2-TZVPD single points in PySCF, in four functionals in SMD water, and in ωB97M-V also in C-PCM and a vacuum, 9 runs (2 to 17 atoms): 5 to 606 s each on 4 vCPUs (AMD EPYC, Intel Xeon).", "vibrations by B3LYP-D4 in C-PCM water, in PySCF, 3 runs (16 to 17 atoms): 245 to 318 s each on 16 vCPUs (AMD EPYC, Intel Xeon).", "a search of outer waters by a learned potential (OrbMol-v2, with a cheap continuum), 7 runs (52 to 53 atoms): 947 to 1,452 s each on 32 vCPUs (AMD EPYC).", "relaxation with outer waters by B3LYP-D4 in C-PCM water, in PySCF, 14 runs (52 to 53 atoms): 989 to 2,272 s each on 16 vCPUs (AMD EPYC, Intel Xeon).", "a search of outer waters by a learned potential (OrbMol-v2, with a cheap continuum), with a closed-shell stand-in for the centre, 7 runs (52 to 53 atoms): 1,150 to 1,840 s each on 32 vCPUs (AMD EPYC).", "vibrations with outer waters by B3LYP-D4 in C-PCM water, in PySCF, 15 runs (52 to 53 atoms): 1,274 to 1,842 s each on 32 vCPUs (AMD EPYC, Intel Xeon).", "def2-TZVPD single points in PySCF, in three functionals in SMD water, 7 runs (52 to 53 atoms): 1,417 to 2,659 s each on 16 vCPUs (AMD EPYC, Intel Xeon).", "relaxation by B3LYP-D4 in C-PCM water, in PySCF (2 atoms): 17 s on 4 vCPUs (AMD EPYC)."]}